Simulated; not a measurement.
{"formula": "Be5Te3Se2", "space_group": "I-4m2", "property": "lattice thermal conductivity", "of": {"temperature_K": 600}, "method": {"name": "the phonons' Boltzmann equation with three-phonon, four-phonon and isotope scattering, and wave-like tunnelling between branches, on forces from r²SCAN", "program": "Our DFT code, phono3py 4.13 and FourPhonon 1.3, with our own scripts for the force constants", "known_error": "In our test of r²SCAN near 300 K on 44 crystals that are bonded in three dimensions, it lay typically 13% above single crystals' measured values and 50% above polycrystals', and one in ten was off by a factor of 2."}, "notes": ["Te and Se are ordered here on sites with like surroundings, over which a real sample may mix them at random. The conductivity is the ordered model's. Scattering by disorder is left out, so the disordered alloy's may be several times lower, above all where it mixes unlike masses.", "The conductivity is a mean over directions, for the perfect lattice as it is at 0 K, whether or not that survives to this temperature.", "The force constants were fitted to the forces in 128 randomly displaced supercells, with Born charges found by perturbation theory in our DFT code with r²SCAN.", "The strongest bonds set the cubic forces' share, which says little of a loosely held atom.", "The carriers' medians are weighted by the heat that each mode carries, and that of the free path needn't be the product of the other two. These medians follow whichever modes still carry the heat, so more scattering can raise them.", "Branches are counted from the lowest at each wavevector.", "The phonons' mesh has 1,014 wavevectors, and a listed mode's share of the heat is that of all its equivalent wavevectors together. The modes nearest Γ also stand for the longer waves that the mesh misses, so their shares, and those of the lowest frequencies, depend on the mesh.", "Tunnelling between branches is in the conductivity, and is left out of the shares of the heat and of the medians.", "The grains' walls are taken to scatter every phonon. The values by axis within one grain have the bulk crystal's tunnelling.", "An element's sites are numbered in the order in which the structure lists them.", "Wavevectors q are in the reciprocal axes of the conventional cell.", "The values leave out spin–orbit coupling.", "The remaining notes are on the crystal's structure and ground state.", "The gap in r²SCAN is typically 20 to 30% too narrow, by our tests.", "With spin–orbit coupling a gap in r²SCAN is usually too narrow, so it needn't be nearer the real one than the gap without."], "values": {"conductivity_W_per_m_K": 16, "conductivity_by_axis_W_per_m_K": {"a": 19, "b": 19, "c": 10}, "isotopically_pure_conductivity_W_per_m_K": 18, "conductivity_in_100_nm_grains_W_per_m_K": 9.5, "conductivity_by_axis_within_one_100_nm_grain_W_per_m_K": {"a": 12, "b": 12, "c": 5.2}, "frequency_below_which_heat_is_carried_in_100_nm_grains_cm-1": {"50%": 93, "90%": 147}, "percent_of_heat_by_the_lowest_three_branches_in_100_nm_grains": 38, "lattice_thermal_diffusivity_mm2_per_s": 8.4, "isochoric_heat_capacity_MJ_per_m3_K": 1.93, "heat_carriers": {"median_free_path_nm": 49, "median_speed_km_per_s": 2.2, "median_lifetime_ps": 22, "percent_of_heat_capacity_that_carries_half_the_heat": 4.2}, "frequency_below_which_heat_is_carried_cm-1": {"50%": 79, "90%": 139}, "percent_of_heat_by_frequency_cm-1": {"0 to 20": 6, "20 to 40": 14, "40 to 60": 14, "60 to 80": 17, "80 to 100": 17, "100 to 120": 12, "120 to 140": 10, "140 to 160": 6, "over 160": 4}, "percent_of_heat_by_branch": {"1": 21, "2": 15, "3": 16, "4": 7, "5": 8, "6": 6, "7 to 30": 28}, "modes_that_carry_the_most_heat": [{"branch": 1, "at": "q = (1/13, 0, 0)", "equivalent_wavevectors": 4, "frequency_cm-1": 18, "speed_km_per_s": 2.6, "lifetime_ps": 390, "percent_of_heat": 2.9}, {"branch": 1, "at": "q = (1/13, 0, 1/3)", "equivalent_wavevectors": 8, "frequency_cm-1": 22, "speed_km_per_s": 2.8, "lifetime_ps": 150, "percent_of_heat": 2.1}, {"branch": 3, "at": "q = (0, 0, 1/3)", "equivalent_wavevectors": 2, "frequency_cm-1": 20, "speed_km_per_s": 4.8, "lifetime_ps": 310, "percent_of_heat": 1.9}, {"branch": 2, "at": "q = (1/13, 0, 1/3)", "equivalent_wavevectors": 8, "frequency_cm-1": 23, "speed_km_per_s": 3.0, "lifetime_ps": 120, "percent_of_heat": 1.8}, {"branch": 3, "at": "q = (1/13, 0, 0)", "equivalent_wavevectors": 4, "frequency_cm-1": 35, "speed_km_per_s": 5.1, "lifetime_ps": 63, "percent_of_heat": 1.8}, {"branch": 3, "at": "q = (1/13, 0, 1/3)", "equivalent_wavevectors": 8, "frequency_cm-1": 43, "speed_km_per_s": 5.3, "lifetime_ps": 30, "percent_of_heat": 1.4}, {"branch": 1, "at": "q = (1/13, 1/13, 1/3)", "equivalent_wavevectors": 8, "frequency_cm-1": 30, "speed_km_per_s": 3.2, "lifetime_ps": 90, "percent_of_heat": 1.4}, {"branch": 3, "at": "q = (1/13, 1/13, 1/3)", "equivalent_wavevectors": 8, "frequency_cm-1": 51, "speed_km_per_s": 4.5, "lifetime_ps": 40, "percent_of_heat": 1.2}], "heat_capacity_weighted_anharmonic_linewidth_percent_of_frequency": 1.1, "cubic_forces_at_classical_thermal_displacements_percent_of_harmonic": 23, "four_phonon_percent_of_heat_carrying_phonons_scattering": 15, "tunnelling_percent_of_conductivity": 1}, "structure": {"cell": {"a": 3.871, "c": 27.197}, "sites": [["Be", "2a", 0, 0, 0], ["Be", "4e", 0, 0, 0.1968], ["Be", "4e", 0, 0, 0.4098], ["Te", "2c", 0, 0.5, 0.25], ["Te", "4f", 0, 0.5, 0.6437], ["Se", "4f", 0, 0.5, 0.0451]], "relaxed_in": "r²SCAN", "starting_structure": "a calculated one, made by putting other elements into a structure from the Materials Project or the Crystallography Open Database and relaxing it with the learned potential PET-OMat"}, "ground_state": {"method": "r²SCAN", "program": "our DFT code", "energy_above_hull_meV_per_atom": 34, "magnetic_order": "none"}, "repeats": [{"of": "the phonons' Boltzmann equation", "report": ["Lattice thermal conductivity at 600 K: 16.8 W/(m K), as a mean over directions. phono3py solved the phonons' Boltzmann equation with three-phonon and isotope scattering, and FourPhonon's rates of four-phonon scattering. The force constants were fitted to the forces of VASP's r²SCAN in 128 randomly displaced supercells, with Born charges found by perturbation theory in our DFT code with r²SCAN. VASP repeated the displaced supercells, on our DFT code's structure, and its restoring forces differ by 0.9%. The whole fit was made again, to its forces alone.", "It is 19.9 in the plane of a and b, and 10.6 along c.", "The heat capacity is 1.92 MJ/(m³ K). In displacements as large as classical thermal motion's, the cubic forces are 23% of the harmonic ones. The strongest bonds set that figure, which says little of a loosely held atom. Over all the modes, most of which carry little heat, the phonons' widths are on average 1.0% of their frequencies. Four-phonon collisions make 15% of the scattering of those that carry the heat.", "Half of the heat is carried by phonons below 78 cm⁻¹, and nine tenths below 139, in a spectrum that reaches 563 and whose widest gap runs from 196 to 378. Half is carried by free paths of over 51 nm, in modes that hold 4.2% of the heat capacity. Half is carried by phonons that are faster than 2.2 km/s, and half by those that live longer than 23 ps. These medians follow whichever modes still carry the heat, so more scattering can raise them.", "It would be 22% higher without four-phonon scattering, 14% higher with one isotope of each element, and 5% lower by relaxation times, which treat every collision as resisting the flow. Tunnelling between modes gives 1% of it, or 0.15 W/(m K), which is left out of the shares of the heat above. Our own correction for the longest sound waves, which phono3py's mesh samples poorly, gives 7% of it. In grains of 100 nm, whose walls scatter every phonon, it is 9.76 W/(m K), or 58% as much.", "Any Born charges are our DFT code's, and the same programs solved the Boltzmann equation for both."], "run_times": {"this_calculation": ["phono3py and FourPhonon, phonon Boltzmann transport with three-phonon scattering and randomly sampled four-phonon processes, after a fit of force constants to given forces (10 atoms, 1,014 three-phonon q-points): 5.3 min on 16 vCPUs (AMD EPYC)."]}}], "notes_on_the_results": {"notes": ["The conductivity would be 21% higher without four-phonon scattering, and 5% lower in the relaxation-time approximation.", "Our own correction for the longest sound waves, which phono3py's mesh samples poorly, gives 7% of the conductivity.", "By the fitted force constants, the lowest optical mode at Γ is 72 cm⁻¹, moving the atoms mostly perpendicular to c, with 86% of its kinetic energy on Te (85% on Te2); and the lowest mode of the waves that double the cell, at the zone-boundary point q = (0, 0, 1), is 40 cm⁻¹, moving the atoms mostly perpendicular to c, with 90% of its kinetic energy on Te (48% on Te2 and 41% on Te1). Under 40 cm⁻¹ the fit can be off by tens of cm⁻¹, and can hide a weak instability.", "A separate calculation of its harmonic spectrum, by frozen waves, found no imaginary mode at its own wavevectors."]}, "run_times": {"this_property": ["Our DFT code, r²SCAN single point, 102 runs: from 9 s (30 atoms, 20 k-points) to 24 s (50 atoms, 2×2×2 k-mesh) on 16 vCPUs, summing to 23 min.", "Our DFT code, r²SCAN single point, 30 runs: from 17 s (30 atoms, 12 k-points) to 33 s (50 atoms, 5 k-points) on 4 vCPUs (AMD EPYC), summing to 12 min.", "Our DFT code, r²SCAN DFPT permittivity and Born charges with their ground state (10 atoms, 81 k-points, further k-points of its own for the field's response): 16 s on 16 vCPUs (AMD EPYC).", "phono3py and FourPhonon, phonon Boltzmann transport with three-phonon scattering and randomly sampled four-phonon processes, after a fit of force constants to given forces (10 atoms, 1,014 three-phonon q-points): 5.7 min on 16 vCPUs (AMD EPYC)."]}}